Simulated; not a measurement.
{"formula": "Y7Ru2Se2", "space_group": "Imm2", "property": "relaxed structure and formation energy", "method": {"name": "r²SCAN", "program": "dft", "known_error": "On alloys and other crystals with few anions or none in our tests, it missed measured formation enthalpies by 0.05 eV per atom and volumes by 1.5% on average. Its competing phases and elements may have used any of our builds. Put on one zero, their energies agreed within 0.13 meV per atom in nine of ten, but about one magnetic run in fifty ended in another state."}, "notes": ["A learned potential took the relaxation's first steps, and DFT finished it. No distortion of lower symmetry was looked for, except any that an order of spins or orbitals brings, so the crystal may be unstable against one.", "The hull is built from a list of measured and predicted phases of these elements, in the same method. Most of those were relaxed by a learned potential and then loosely by DFT, which in a few left the potential's cell as it was.", "In our tests the cohesive energies of 22 transition metals missed by 0.4 eV per atom on average, and a compound carries its elements' errors in proportion.", "The states at the Fermi level are averaged over about 0.1 eV.", "A label such as Y1 counts that element's sites, in the structure's order.", "The formation energy is relative to hcp Y (ferromagnetic in r²SCAN, unlike the real metal; the moments lower that metal by about 40 meV per Y atom), hcp Ru and trigonal Se.", "Our list of phases has no other structure of this formula, so none was compared."], "caution": "Some of these results are doubtful; see the notes after them.", "structure": {"cell": {"a": 3.908, "b": 15.292, "c": 9.2}, "sites": [["Y", "2a", 0, 0, 0], ["Y", "4d", 0, 0.1248, 0.411], ["Y", "4d", 0, 0.316, 0.6214], ["Y", "4d", 0, 0.3587, 0.2542], ["Ru", "4d", 0, 0.2409, 0.9259], ["Se", "2a", 0, 0, 0.6591], ["Se", "2b", 0, 0.5, 0.7544]], "relaxed_in": "r²SCAN", "before_relaxation": {"source": "a guess, made by putting other elements into another crystal's structure, and relaxing or resizing it with learned potentials", "space_group": "Imm2", "cell": {"a": 3.88, "b": 15.246, "c": 9.29}, "sites": [["Y", "2a", 0, 0, 0], ["Y", "4d", 0, 0.1241, 0.412], ["Y", "4d", 0, 0.3156, 0.6186], ["Y", "4d", 0, 0.3603, 0.2554], ["Ru", "4d", 0, 0.2397, 0.924], ["Se", "2a", 0, 0, 0.6583], ["Se", "2b", 0, 0.5, 0.7507]]}}, "values": {"formation_energy_eV_per_atom": -0.918, "energy_above_hull_meV_per_atom": 24, "cohesive_energy_eV_per_atom": 5.14, "band_gap_eV": 0.0, "states_at_fermi_level_per_eV_per_atom": 0.54, "unenhanced_sommerfeld_coefficient_mJ_per_K2_per_mol_of_atoms": 1.28, "density_g_per_cm3": 5.93, "volume_Å3_per_atom": 24.99, "magnetic_order": "ferromagnetic", "kind_of_order_is_decided_in_this_method": true, "net_moment_μB_per_formula_unit": 1.06, "dimensions_of_bonding": 3, "is_polar": true, "nearest_neighbours_Å": {"Y–Ru": 2.79, "Y–Se": 2.98}, "neighbours": {"Y1": "3 Se (2 at 3.05 and 1 at 3.14 Å), 10 Y (4 at 3.60, 4 at 3.69 and 2 at 3.91 Å) and 2 Ru at 3.75 Å", "Y2": "2 Ru at 2.84 Å, 3 Se (1 at 2.98 and 2 at 3.09 Å) and 9 Y at 3.43 to 3.91 Å", "Y3": "3 Ru (2 at 2.79 and 1 at 3.03 Å), 1 Se at 3.07 Å and 8 Y at 3.43 to 3.60 Å", "Y4": "3 Ru (2 at 2.94 and 1 at 3.52 Å), 2 Se at 3.04 Å and 7 Y at 3.44 to 3.72 Å", "Ru": "9 Y (7 at 2.79 to 3.03 and 2 at 3.52 to 3.75 Å)", "Se1": "7 Y (2 at 2.98, 4 at 3.04 and 1 at 3.14 Å)", "Se2": "8 Y (2 at 3.05, 2 at 3.07 and 4 at 3.09 Å)"}, "shortest_distances_of_other_pairs_Å": {"Ru–Ru": 3.91}, "lowest_mixture_of_other_formulas": [{"formula": "Y3Ru", "space_group": "Pnma", "share_of_atoms": 0.436, "formation_energy_eV_per_atom": -0.293, "structure_is_from": "the Materials Project"}, {"formula": "Y6RuSe5", "space_group": "C2/m", "share_of_atoms": 0.436, "formation_energy_eV_per_atom": -1.771, "structure_is_from": "Alexandria"}, {"formula": "Y5Ru2", "space_group": "C2/c", "share_of_atoms": 0.127, "formation_energy_eV_per_atom": -0.323, "structure_is_from": "the Materials Project"}], "energy_above_that_mixture_meV_per_atom": 24}, "notes_on_the_results": {"notes": ["Through its 1 to 3 Se, each Y shares a face with 0 to 1 Y, edges with 0 to 2 Y, and corners with 7 to 16 Y (Y–Se–Y 68 to 147°). That count leaves out Ru.", "The relaxed crystal is itself among the listed phases, one built by analogy with a form of Y₇Ru₂Te₂.", "DFT often gives a metal weak moments that the real one lacks, so this one's may not be real."]}, "run_times": {"relaxation_and_ground_state": ["The learned potential PET-MAD, first guess at the structure, which DFT may not use (11 atoms): 9 s on 4 vCPUs (AMD EPYC).", "r²SCAN single point, 6 runs (11 atoms): from 23 s (135 k-points, light settings) to 56 s (135 k-points, spin-polarised, light settings) on 4 vCPUs (AMD EPYC), summing to 4.2 min.", "r²SCAN single point, 7 runs: from 17 s (11 atoms, 400 k-points) to 2.8 min (22 atoms, 72 k-points, spin-polarised, light settings) on 16 vCPUs, summing to 8.5 min.", "r²SCAN relaxation, 2 runs (11 atoms, 144 k-points): 16 s (4 steps) and 64 s (spin-polarised, 6 steps) on 16 vCPUs (AMD EPYC).", "r²SCAN single point with band energies (11 atoms, 400 k-points, bands at 160 k-points, spin-polarised): 53 s on 16 vCPUs (AMD EPYC).", "Together these used 3.1 vCPU-hours."]}}